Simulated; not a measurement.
{"formula": "Sr2NiSb2", "space_group": "C2/m", "property": "orbital make-up of the electronic states", "method": {"name": "r²SCAN+rVV10, with Löwdin's projections of the states", "program": "our DFT code", "known_error": "In our tests on 61 crystals, our DFT code and VASP agreed within 0.05 eV on a centre and 1 point on a share nine times in ten, but another choice of orbitals often changes a share by 10 to 60% of itself, and typically moves a centre by 0.1 eV, or by 0.3 for an early metal's d and 0.7 for a metal's p."}, "notes": ["Our DFT code projects the states on free atoms' orbitals, made orthogonal by Löwdin's method, and our own script averages over energy, so counts and shares are approximate.", "A shell's centre is the mean energy of the middle 80% of its filled states, over all its element's atoms, and its marks are the means around their 10% and 90% points. Its count includes its share of the bonds, so a formally empty shell has one too.", "Energies are from the Fermi level, and states are counted down to −12 eV, or −17 for Sb 5s and Sb 5p. A shell may have gaps between its marks, so its centre is a mean and needn't be a level. Weight in a distant band can pull a mark far out, and the centre too.", "Densities of states are of both spins, and are converged to about 5%, except beside narrow peaks and in dips. Those at the Fermi level are averaged over about 0.1 eV, so beside a steep edge they take in its tail.", "The rest of the states lies in shells that aren't named, such as most elements' outer s, or in no orbital, as between the atoms. Most metals' empty p shells aren't projected on, so their neighbours' counts and shares take in part of that weight.", "The empty d shell of Sr is projected on for the shares, and not for the counts.", "The d shell of Sr is wide enough to take in part of the neighbours' states, so its weight at the Fermi level can be too high.", "These states are calculated without spin–orbit coupling, which would split Sb 5p."], "values": {"filled_shells": {"Ni 3d": {"electrons_per_atom": 9.0, "centre_eV": -1.33, "lower_mark_eV": -2.6, "upper_mark_eV": -0.5}, "Sb 5s": {"electrons_per_atom": 1.7, "centre_eV": -9.08, "lower_mark_eV": -10.5, "upper_mark_eV": -6.7}, "Sb 5p": {"electrons_per_atom": 4.4, "centre_eV": -2.26, "lower_mark_eV": -4.1, "upper_mark_eV": -0.5}}, "states_at_the_fermi_level_per_eV_per_atom": 0.49, "mean_states_per_eV_per_atom_in_ranges_from_the_fermi_level": {"−1.5 to 0 eV": 1.25, "−0.3 to 0 eV": 0.72, "0 to 0.3 eV": 0.31, "0 to 1.5 eV": 0.33}, "shares_at_the_fermi_level_percent": {"Ni 3d": 41, "Sb 5p": 36, "Sr 4d": 18, "Sb 5s": 1, "the rest": 4}, "states_at_the_fermi_level_per_eV_per_atom_of_its_element": {"Sr 4d": 0.22, "Ni 3d": 1.0, "Sb 5s": 0.012, "Sb 5p": 0.44}}, "structure": {"cell": {"a": 12.069, "b": 4.307, "c": 11.783, "beta": 109.97}, "sites": [["Sr", "4i", 0.0839, 0, 0.3975], ["Sr", "4i", 0.3115, 0, 0.8645], ["Ni", "4i", 0.425, 0, 0.1866], ["Sb", "4i", 0.0488, 0, 0.9017], ["Sb", "4i", 0.3448, 0, 0.3531]], "relaxed_in": "r²SCAN+rVV10", "starting_structure": "a calculated one from the Alexandria database"}, "ground_state": {"method": "r²SCAN+rVV10", "program": "our DFT code", "energy_above_hull_meV_per_atom": 76, "magnetic_order": "none"}, "notes_on_the_results": {"notes": ["Within 1.5 eV of the Fermi level the density of states, per eV and atom and averaged over about 0.1 eV, is highest (2.74) at −1.15 eV. It stays above half of that from −1.33 to −0.88 eV. Within 1.5 eV of the Fermi level it is lowest (0.16) at +0.40 eV."]}, "run_times": {"this_property": ["Our DFT code, r²SCAN+rVV10 single point with density of states, 2 runs (10 atoms, 9×9×9 k-mesh, 17×17×17 k-mesh for the density of states): 3.0 to 3.8 min each on 16 vCPUs (AMD EPYC).", "Of these, the runs added for the analysis of the shells (methods run: r²SCAN+rVV10) used 61 vCPU-minutes.", "Of these, the runs added for the analysis of the Fermi level (methods run: r²SCAN+rVV10) used 49 vCPU-minutes.", "A calculation may also rest on runs that weren't added for it."]}}